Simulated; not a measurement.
{"fragment": "ZrI3", "formula": "ZrI3", "face": "ZrSi₂(021)", "about": "Part of a network of reactions for the thermal atomic layer deposition of ZrSi2 on itself. The slab was cut from the crystal at rev-vdW-DF2's lattice (a = 3.698, b = 14.789, c = 3.674 Å), and is 8.9 Å thick, with its lowest 56% of atoms held and Si outermost. In rev-vdW-DF2 it had the lowest surface energy, by only 2.8%, of 36 endings of 9 low-index faces that aren't polar, each in its smallest cell, at chemical potentials midway between those of the film's equilibria with its two neighbouring solids. In rev-vdW-DF2's tests of this slab with Cl, CO and an adatom, a finer k-mesh than the energies' moved an energy of adsorption by up to 0.02 eV (1.3%), a wider cell (where the site was the same) by 0.03 eV (2.3%), and more held layers by 0.10 eV (7.1%), where the percentages are of those energies' mean size. By rev-vdW-DF2's static energies this ending would take up more Si even at the film's Si-poor limit, so a lone fragment here binds to a face that would probably be partly covered.", "method": "Plane-wave PAW DFT. rev-vdW-DF2 made the structures and vibrations, from starts that learned potentials proposed, and r²SCAN+rVV10, optB88-vdW and RPBE are single points on those structures. optB88-vdW is close kin to rev-vdW-DF2, so their agreement shows little, and RPBE has no dispersion, so it binds large fragments too weakly. A star marks what is adsorbed. Each fragment is alone in its cell on a clean face, where a film that grows is crowded and rough. Energies are electronic, with no zero-point energy unless they say so. The slab is Zr18Si36, with its lowest 30 atoms held, in a cell of 0.92 nm² by 27.5 Å, with a dipole correction. Its k-mesh is 2×2 shifted for structures and 3×3 for energies, which are extrapolated from a Gaussian smearing of 0.2 eV. Each energy had a search for lower electronic states. rev-vdW-DF2's also tested for a magnet, and the other methods have spin only where it found one. Free molecules and solids were relaxed in rev-vdW-DF2 too, in cells and meshes of their own, and each method has one cutoff for them and the slab. Atoms count as bonded within 1.22 times the sum of their covalent radii plus 0.1 Å, and hollows of different stacking aren't told apart. Wavenumbers are with the slab held still, so by the reduced mass the stretch of a bond to one of its atoms is too low, by up to about half where that atom is much the lighter.", "search": "The learned potential PET-MAD relaxed 112 starts, which were made by docking it at random sites. It then tried 64 changes to the lowest. Another learned potential relaxed 144 more starts. DFT relaxed 5 of the proposed structures.", "known_errors": ["Against 9 binding energies of H, O and small molecules on Ru, Rh and Ir, derived from measurements, the mean absolute error was 0.33 eV (29% of the mean size) in rev-vdW-DF2, 0.49 (43%) in r²SCAN+rVV10, 0.33 (29%) in optB88-vdW and 0.29 (25%) in RPBE. In rev-vdW-DF2, all of them were too strong. RPBE's error is mostly that of NH₃ and two alkanes, which it binds too weakly or not at all. In rev-vdW-DF2, 7 differences between them of over 0.2 eV (0.61 on average) were 25% off, and 100% had the right sign. So rev-vdW-DF2 missed our pass mark (0.2 eV and 25%, with differences under 50% off and 85% right in sign). Trends between faces are barely tested. No measured case had a halogen, a precursor or a large ligand, or was on Mo or a compound.", "In all 26 whole reactions that were checked against tabulated enthalpies (of metal halides, carbonyls and RuO₄), all four methods put the way from the gaseous precursor to the film too far uphill, by a mean 1.6 to 1.9 eV a molecule (47% to 57% of the mean size). Their spread doesn't show this error, and how it's shared among the steps is unknown.", "A random 75 early fragments were searched again, about three times as hard and from another seed. In rev-vdW-DF2 that found a state over 0.1 eV lower (3% of a mean formation energy) in 6 of them, by at most 0.8 eV. The larger ones among them had had about 50 to 65 starts on PET-MAD, where later ones have 112."], "first_starts_that_became_something_else_on_PET-MAD": {"ZrI2* + I*": 11}, "adsorption_energy_eV": {"reaction": "ZrI3(g) → ZrI3*", "unpaired_electrons_in_the_gas": 1, "rev-vdW-DF2": -4.06, "r²SCAN+rVV10": -3.95, "optB88-vdW": -3.92, "RPBE": -2.3, "range": "1.76 eV, 49% of their mean size (0.14 eV without RPBE)", "signs": "agree"}, "formation_energy_eV": {"reaction": "Zr(solid) + 3 HI(g) → ZrI3* + 1.5 H2(g)", "rev-vdW-DF2": -6.42, "r²SCAN+rVV10": -6.73, "optB88-vdW": -6.51, "RPBE": -4.92, "range": "1.81 eV, 29% of their mean size (0.31 eV without RPBE)", "signs": "agree"}, "desorption": {"about": "Whole, by detailed balance with an ideal gas, assuming that every collision sticks with no barrier, on 15 sites a nm². It may react sooner. The adsorbate's atoms vibrate harmonically on a rigid slab, with imaginary modes and those under 50 cm⁻¹ raised to that, which understates the entropy of what is loosely bound.", "°C": [200, 300, 400], "rev-vdW-DF2_zero_point_change_on_adsorbing_eV": 0.02, "free_energy_of_adsorption_at_10_Pa_eV": {"rev-vdW-DF2": [-2.61, -2.32, -2.03], "r²SCAN+rVV10": [-2.5, -2.21, -1.92], "optB88-vdW": [-2.47, -2.18, -1.9], "RPBE": [-0.85, -0.56, -0.27]}, "log10_rate_constant_per_s": {"rev-vdW-DF2": [-24.2, -16.9, -11.7], "r²SCAN+rVV10": [-23.0, -15.9, -10.9], "optB88-vdW": [-22.7, -15.6, -10.7], "RPBE": [-5.5, -1.4, 1.4], "range": [18.7, 15.5, 13.1], "range_without_RPBE": [1.5, 1.3, 1.0]}}, "in_rev-vdW-DF2": {"bonded": "Zr to 3 Si and 3 Zr; I to 1 Zr (×3)", "bonds_to_the_slab_Å": {"Zr1–Si(s)": [2.63, 2.63, 2.91], "Zr1–Zr(s)": [3.35, 3.35, 3.53], "I2–Zr(s)": [3.2], "I3–Zr(s)": [3.2], "I4–Zr(s)": [3.32]}, "own_bonds_Å": {"Zr1–I2": 2.88, "Zr1–I3": 2.88, "Zr1–I4": 2.79}, "bader_charge_e": 0.02, "bader_charges_e": {"Zr1": 1.5, "I2": -0.52, "I3": -0.52, "I4": -0.45}, "work_function_eV": {"clean": 4.95, "with_it": 5.01}, "d_band_centre_of_the_bonded_atoms_when_clean_eV": 1.3, "largest_move_of_a_slab_atom_Å": 0.23, "wavenumbers_cm-1": "29 46 48 55 59 63 69 92 100 171 181 204", "poses_and_their_eV_above_it_on_the_structures_mesh": [["Zr to 3 Si and 3 Zr; I to 1 Zr (×3)", 0.0], ["Zr to 2 Si and 2 Zr; I to 1 Zr; I to 1 Si and 1 Zr", 0.62]], "structure_Å": "Zr1 0.00 0.00 0.99; I2 -0.29 2.60 2.20; I3 -2.52 -0.71 2.20; I4 2.12 -1.43 2.12; Si(s) -0.03 0.02 -1.93; Zr(s) 2.30 -1.54 -1.20; Zr(s) -2.66 -0.46 -0.98; Zr(s) -0.58 2.64 -0.98; Si(s) -0.41 -2.14 -0.48; Si(s) 1.83 1.19 -0.48"}, "run_times": ["a search for a fragment's poses with the learned potential PET-MAD (58 atoms): 236 s on 16 vCPUs (AMD EPYC).", "relaxations with a learned potential, and not DFT (58 atoms): 13 s on one shared H100.", "rev-vdW-DF2 relaxation of a slab, 6 runs (54 to 58 atoms): 18 to 251 s each on 16 vCPUs (AMD EPYC, Intel Xeon).", "rev-vdW-DF2 single point on a slab, with a search for lower electronic states, 3 runs (54 to 58 atoms): 10 to 330 s each on 16 vCPUs (AMD EPYC, Intel Xeon).", "r²SCAN+rVV10 single point on a slab, with a search for lower electronic states, 2 runs (54 to 58 atoms): 118 to 227 s each on 16 vCPUs (AMD EPYC, Intel Xeon).", "optB88-vdW single point on a slab, with a search for lower electronic states, 2 runs (54 to 58 atoms): 25 to 75 s each on 16 vCPUs (AMD EPYC, Intel Xeon).", "RPBE single point on a slab, with a search for lower electronic states, 2 runs (54 to 58 atoms): 42 to 47 s each on 16 vCPUs (Intel Xeon).", "rev-vdW-DF2 force constants of an adsorbate by finite differences in the DFT code (58 atoms): 198 s on 16 vCPUs (AMD EPYC)."]}